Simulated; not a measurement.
{"formula": "CeSeF", "space_group": "P4/nmm", "property": "altermagnetism and spin splitting", "method": {"name": "r²SCAN", "program": "dft", "known_error": "Its classing of a given order agreed with a second analysis for all 137 antiferromagnets in our tests, so it is as sure as the calculated order and structure."}, "notes": ["These values belong to the calculated collinear order, which may well not be the real one, and another order would have others.", "The remaining notes are on the crystal's structure and ground state.", "r²SCAN leaves the 4f electron of trivalent Ce at the Fermi level, which can make an insulator a metal. A partly filled 4f shell has several states in r²SCAN, and a calculation can end in one that is up to 0.1 eV per atom above the lowest.", "Beside the open 4f shell of trivalent Ce, Eu or Yb, the gap in r²SCAN usually opens at the 4f levels, and was 4 to 8 times too narrow in our tests on five oxides.", "r²SCAN can choose the wrong magnetic order, or give one to a crystal that really has none."], "caution": "The crystal's structure or ground state is in some doubt; see the notes after the results.", "structure": {"origin_choice": 2, "cell": {"a": 4.097, "c": 7.17}, "sites": [["Ce", "2c", 0.25, 0.25, 0.2183], ["Se", "2c", 0.25, 0.25, 0.6498], ["F", "2a", 0.75, 0.25, 0]], "relaxed_in": "r²SCAN", "starting_structure": "a calculated one, made by putting other elements into a structure from the Materials Project or the Crystallography Open Database and relaxing it with the learned potential PET-OMat"}, "values": {"is_altermagnet": false, "largest_spin_moment_within_a_sphere_μB": 0.97}, "ground_state": {"method": "r²SCAN", "program": "dft", "energy_above_hull_meV_per_atom": 0, "magnetic_order": "antiferromagnetic", "kind_of_order_is_decided_in_this_method": false}, "notes_on_the_results": {"notes": ["In the calculated order, spins are parallel out to 4.10 Å, and opposed in all of the Ce–Ce pairs at 4.27 Å and in all at 4.97 Å. The real crystal's pattern can be another.", "It isn't an altermagnet, since an inversion takes one spin's atoms to the other's, which makes the two spins' bands the same at every k-point. None of the orders that were searched is one.", "The remaining notes are on the crystal's structure and ground state.", "The magnetic order is undecided, since the lowest states are too close to rank with confidence.", "The gap depends on the order: in r²SCAN and on the same k-points, another state, with a net moment of 1.0 μB per formula unit, has a gap that is 0.13 eV narrower.", "A distortion to a lower symmetry strains the crystal by up to 0.3%, which is averaged out in the structure that is given."]}}